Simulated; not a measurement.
{"defect": "a dangling bond on O, backed by one Si", "passivant": "F", "place": "3.8 Å into the amorphous SiO₂ from interface 2, Si(001) under SiO₂", "stack": "SiO₂ on Si(001) (model 2)", "series": ["one dangling bond's passivants (at H143, a dangling bond on O, backed by one Si) in a stack of SiO₂ on Si(001) (model 2), by the passivant", "F on the dangling bonds in a stack of SiO₂ on Si(001) (model 2)"], "model": "The clean cell has 257 atoms and is 12.2 × 12.2 Å in the plane. It repeats 18 Å of Si and 12 Å of amorphous SiO₂, with no vacuum. In the plane the Si has r²SCAN's lattice constant (a = 5.444 Å). The film is one small, fully bonded network of about 2.2 g/cm³, which stands in for the glass. The channel's atoms with one, two and three bonds to O number 5, 4 and 3 at interface 1, and 3, 4 and 5 at interface 2. The cell is one of 48 networks that were annealed by switching bonds under a model of springs, with six H atoms on chosen sorts of site. The learned potential PET-MAD relaxed the lowest, and r²SCAN chose among eight for a low energy, a clean gap, a small field in the channel and a usual density. The cell was aged until 47 anneals and pushes with PET-MAD proposed nothing that r²SCAN put 0.01 eV lower. r²SCAN then relaxed its atoms and its period. A real interface has many local structures, and this is only one.", "method": "Plane-wave PAW DFT in our DFT code, with waves that fade out about a cutoff of 510 eV and end at 561, the one k-point (¼, ¼, ¼) and 0.01 eV of Gaussian smearing. The meta-GGA r²SCAN and the screened hybrid HSE06 each relaxed all the atoms, at a fixed lattice. The learned potential PET-MAD, which knows no charge, relaxed 11 starts of the bare defect and 38 with the passivant, and proposed their forms. Rough neutral single points, and then the relaxed states' orbitals, suggested which charges could be stable with the Fermi level between about -1.6 and 2.7 eV on HSE06's scale below. No charge past ±4 was tried, nor past ±2 in a cell that differs from the clean one only by an O atom or an added H. r²SCAN relaxed the likeliest forms, and any that were built by rule, with the charge +1, 0 or −1 when bare and 0, −1 or −2 with the passivant. In each charge that the passivated one held, it also relaxed any new form among the lowest two that another learned potential found from those forms and 32 or more distortions. For the passivated defect that search had two rounds, whose starts and forms are counted together, repeats included. The second had more and other distortions, and handed up to twice as many forms to r²SCAN. HSE06 relaxed the lowest of them, and further starts. Each charge's lowest state was then solved again with a free spin and a search for lower electronic states. A charge counts only if it stays at the defect, and its periodic images are removed by this study's own solution of Komsa and Pasquarello's model for layered dielectrics. The single points are only of the charges that HSE06 holds. So small a cell can't show a shallow level. A layer's band edges are calculated apart, in the same functional on a k-mesh, and lined up by the potential at its inner atoms. They are the bulk material's, and lack a thin layer's confinement, though a monolayer's are those of the lone sheet. A crystal's have r²SCAN's shift from spin–orbit coupling, which nothing else has, and a glass's lie in the tails of its bands. No energy has vibrations or temperature.", "known_errors": "Against 10 measured activation energies of H₂'s reaction with dangling bonds and of the H's loss, with zero-point terms, HSE06 was 0.35 eV off on average (16% of their size). That missed our marks, but beat predicting no change between like cases. The others' mean misses were: HISS 0.36 eV (17%), r²SCAN 0.39 eV (18%). At the Si and Ge of a channel, its barriers counted from H₂ in the gas were on average 0.33 eV too low (21%), and its energies to free an H atom 0.48 eV too high (18%). Some of the measured barriers count from H₂ dissolved in the oxide, which could move that first error by 0.1 eV (6%) either way. Those are all in Si, SiGe, SiC or SiO₂, and no other material's, passivant's or step's energy was checked. r²SCAN's anharmonic X–H stretches were on average 2.6% from 12 measured ones, some of them on free surfaces. That failed our check, as it did no better between like cases than predicting no change. Against 10 measured levels of dangling bonds at Si and SiC under SiO₂, HSE06 was 0.58 eV off on average (28% of the gap). That failed our check, as it did no better between like cases than predicting no change. On Si its +1/0 levels were on average 0.31 eV too low (28%), and its 0/−1 levels 0.13 eV too high (12%). On SiC those of a C adatom over a second-layer C, which may not be the measured centre, were 2.01 eV too high (62%). Against 46 measured levels of main-group defects in bulk crystals, placed in the middle of such stacks' channels, HSE06 gave a value for 43, and was 0.13 eV off on average (7% of the gap). That missed our marks, but beat predicting no change between like cases. Against 24 measured levels of transition metals placed likewise, HSE06 was 0.18 eV off on average (13% of the gap). That passed our check. Against 9 measured levels in insulators, which are less surely assigned, HSE06 gave a value for 7, and was 0.54 eV off on average (8% of the insulator's calculated gap), mostly too low. That missed our marks, but beat predicting no change between like cases. Against 36 measured valence offsets at insulators, HSE06 was 0.73 eV off on average (36% of their size), mostly too low. That missed our marks, but beat predicting no change between like cases. HSE06's isotropic hyperfine couplings were a median of 22% from 9 measured ones. That missed our marks, but beat predicting no change between like cases. This stack's HSE06 barrier for holes from Si into amorphous SiO₂, as a mean over its interfaces, is 0.73 eV (16%) under the median of 4 laboratories' measurements. This stack's HSE06 barrier for electrons from the valence edge of Si into amorphous SiO₂, as a mean over its interfaces, is 0.51 eV (12%) under the median of 2 laboratories' measurements. A 4×4 k-mesh moved r²SCAN's formation energies of seven defects by up to 0.03 eV (about 1%) in a stack on Si that is 12 Å wide, and a Si vacancy's by 0.18 eV (about 5%) in one of 11 Å. The search for forms had one round unless the method says two, and it can miss a lower one, above all in a glass. After one round, a harder search put some charge over 0.1 eV lower in r²SCAN in 18 of 70 random defects, by 0.55 eV on average (19% of those formation energies) and up to 1.3. After two, a third round did so in 8 of 50 others, by 0.47 eV on average (23% of those formation energies) and up to 1.0. A state with fewer than two unpaired electrons had our DFT code's light search for lower electronic states, and its standard one lowered none of 180 such states. In 139 defects, VASP's r²SCAN levels on the same structures differed by 0.02 eV on average (0.8% of the first layer's HSE06 gap). In 73 cases drawn at random, a wider search from another seed found a passivated form over 0.1 eV lower in r²SCAN for 21, by up to 3.44 eV (74% of its binding energy). In 69 cases, VASP's r²SCAN binding energy on the same structures differed by 0.03 eV on average (0.5%).", "notes": ["The stack was built round an H atom at this site, so a larger passivant may have less room than one that was there as the insulator grew.", "In each charge the search preferred forms in which the passivant stays as a cap on that atom. One with other bonds can be lower.", "In HSE06's charge −1 the passivant has left the defect's own atoms, and bonds to Si135.", "In HSE06's charge −2 the passivant has left the defect's own atoms, and bonds to Si135.", "The lone interstitial: In HSE06's charge −1 it brings the new bond Si164–F258.", "Where a charge has rebonded, that goes into its binding and reaction energies too.", "At a level outside the gap of Si, one of the two charges would in time give its carrier to those bands. It stays at the defect here, since this thin cell's gap is wider or its own atoms hold it.", "Bare: In charge −1 the atoms ended in different forms in HSE06 and r²SCAN, so part of their difference is one of structure.", "Bare: The defect may have further levels in its own layer's wider gap, since a charge whose orbital lies in the bands of Si can't be kept on it here.", "Bare: In charge −1 it lies 2.6 Å into the amorphous SiO₂ from interface 2, Si(001) under SiO₂.", "With the passivant: In HSE06's charge −1 and −2 every held start rebonded, so that the defect left the site at which it was made, or spread into the glass. A level to a charge that stayed includes that rearrangement, which needn't be undone when the carrier returns.", "With the passivant: In r²SCAN charge 0 lies 2.79 eV lower, by its relaxation alone, once the defect has moved to a site nearby, which isn't counted here.", "With the passivant: The defect may have further levels in its own layer's wider gap, since a charge whose orbital lies in the bands of Si can't be kept on it here.", "With the passivant: In charge −1 it lies 1.7 Å into the amorphous SiO₂ from interface 2, Si(001) under SiO₂.", "With the passivant: In charge −2 it lies 2.5 Å into the amorphous SiO₂ from interface 2, Si(001) under SiO₂."], "conventions": "Edges, levels and orbitals count from each functional's own valence edge of Si, where that layer comes nearest to the bare defect, though a lone interstitial inside that layer counts from the edge at its own place. A built-in field makes that edge vary with depth, which moves any energy that changes the charge. A binding energy is what it takes to remove the passivant, and a reaction energy is negative where passivation gives energy off. An energy at an edge or at mid-gap has the Fermi level there in Si, and each defect in its lowest held charge. Atoms keep their numbers in the clean stack, added ones follow those, and z runs across the layers. Each near atom is at its periodic image nearest the defect, so a bond may cross the cell's edge. An IAO charge is an atom's charge in our DFT code's intrinsic atomic orbitals.", "band_edges_eV": {"HSE06": {"Si": {"valence": 0.0, "conduction": 1.13}, "amorphous SiO₂": {"valence": -3.73, "conduction": 3.74}}, "HISS": {"Si": {"valence": 0.0, "conduction": 1.41}, "amorphous SiO₂": {"valence": -4.23, "conduction": 4.31}}, "TASK": {"Si": {"valence": 0.0, "conduction": 1.0}, "amorphous SiO₂": {"valence": -3.54, "conduction": 4.95}}, "r²SCAN": {"Si": {"valence": 0.0, "conduction": 0.76}, "amorphous SiO₂": {"valence": -3.14, "conduction": 3.22}}, "G₀W₀ from HSE06, in the bulk crystal, on HSE06's scale, with no like correction to the defect's levels": {"known_error": "G₀W₀'s edges aren't shown to be better than the hybrids'. It has no vertex terms or vibrations, its gap of Si is 1.41 eV, or 26% over the 1.12 measured at room temperature, and a start from r²SCAN made seven crystals' gaps 6 to 15% narrower.", "Si": {"valence": -0.55, "conduction": 0.86}}}, "binding_energy_eV": {"against a free F atom": {"with both in charge 0": {"HSE06": 1.79, "HISS": 1.62}, "with both in charge −1": {"HSE06": 2.69, "HISS": 2.71, "r²SCAN": 3.03}, "at the valence edge": {"HSE06": 2.69, "HISS": 2.71, "r²SCAN": 3.03}, "at mid-gap": {"HSE06": 2.69, "HISS": 2.71, "r²SCAN": 3.03}, "at the conduction edge": {"HSE06": 2.69, "HISS": 2.71, "r²SCAN": 3.03}}, "against interstitial F, as found at one place 5.4 Å into the amorphous SiO₂": {"at the valence edge, where HSE06 gives that the charge −1": {"HSE06": 0.23, "r²SCAN": -0.01}, "at mid-gap, where HSE06 gives that the charge −1": {"HSE06": -0.33, "r²SCAN": -0.39}, "at the conduction edge, where HSE06 gives that the charge −1": {"HSE06": -0.9, "r²SCAN": -0.77}}}, "reaction_energy_at_mid-gap_eV": {"exchanging atoms with F₂ molecules": {"HSE06": -1.91, "HISS": -2.06, "r²SCAN": -2.17}, "from HF, giving off 1/2 H₂": {"HSE06": 0.99, "HISS": 0.98, "r²SCAN": 0.65}}, "effect on the gap of Si": {"bare, it has the charge −1 across the gap, as a fixed charge or an ionised acceptor; with the passivant, it has the charge −1 across the gap, as a fixed charge or an ionised acceptor": ["HSE06", "HISS", "TASK", "r²SCAN"]}, "lowest_held_charges_as_the_Fermi_level_rises_through_that_gap": {"bare": {"HSE06": ["−1"], "HISS": ["−1"], "TASK": ["−1"], "r²SCAN": ["−1"]}, "passivated": {"HSE06": ["−1"], "HISS": ["−1"], "TASK": ["−1"], "r²SCAN": ["−1"]}}, "charge_transition_levels_eV": {"bare": {"0/−1": {"HSE06": -0.39, "HISS": -0.08, "TASK": -0.49}}, "passivated": {"0/−1": {"HSE06": -1.29, "HISS": -1.16, "TASK": -2.04, "r²SCAN": -1.71}}}, "agreement_of_the_functionals": {"spread_of_the_binding_energy_at_mid-gap": "0.34 eV, or 13% of HSE06's binding energy", "all_give_the_reaction_with_the_elements_one_sign": true}, "bare_at_mid-gap_in_HSE06": [{"charge": "−1", "net_spin_moment_mu_B": 0, "atoms": [{"atom": "O142", "bonds_angstrom": {"Si160": 1.589, "Si124": 1.841}, "bond_angles_degrees": [90.1], "iao_charge": -0.98, "iao_charge_in_the_clean_stack": -0.86}], "new_bonds_angstrom": {"Si124–O142": 1.84}, "largest_move_of_a_host_atom_angstrom": {"within 5 Å": 1.1, "beyond": 0.27}, "localised_orbitals": [{"eV": -2.13, "spin": "both", "filling": 1.0, "share_on_the_near_atoms": 0.51, "largest_shares": {"O142": 0.27, "O249": 0.15}}], "included_correction_for_periodic_images_eV": 0.15}], "passivated_in_HSE06": [{"charge": "0", "net_spin_moment_mu_B": 0, "atoms": [{"atom": "F258", "bonds_angstrom": {"O142": 1.417}, "iao_charge": -0.13}, {"atom": "O142", "bonds_angstrom": {"F258": 1.417, "Si160": 1.682}, "bond_angles_degrees": [102.0], "iao_charge": -0.37, "iao_charge_in_the_clean_stack": -0.86}], "new_bonds_angstrom": {"O142–F258": 1.42}, "largest_move_of_a_host_atom_angstrom": {"within 5 Å": 0.26, "beyond": 0.13}, "included_correction_for_periodic_images_eV": 0.0}, {"charge": "−1", "net_spin_moment_mu_B": 1, "atoms": [{"atom": "F258", "bonds_angstrom": {"Si135": 1.589}, "iao_charge": -0.52}, {"atom": "O142", "bonds_angstrom": {"Si160": 1.536}, "iao_charge": -1.05, "iao_charge_in_the_clean_stack": -0.86}, {"atom": "Si4", "bonds_angstrom": {"H136": 1.48, "Si17": 2.246, "Si15": 2.255}, "bond_angles_degrees": [107.6, 110.4, 141.4], "iao_charge": 0.19, "iao_charge_in_the_clean_stack": 0.0}, {"atom": "Si135", "bonds_angstrom": {"O188": 1.579, "F258": 1.589, "O242": 1.591, "O195": 1.625}, "bond_angles_degrees": [105.5, 105.9, 106.0, 108.7, 109.8, 120.7], "iao_charge": 1.89, "iao_charge_in_the_clean_stack": 1.45}], "new_bonds_angstrom": {"Si135–F258": 1.59}, "broken_bonds_angstrom": {"Si4–Si135": 3.47}, "largest_move_of_a_host_atom_angstrom": {"within 5 Å": 0.82, "beyond": 0.27}, "hirshfeld_spins": {"Si4": 0.31, "Si33": 0.07, "Si17": 0.06, "Si43": 0.05}, "hyperfine_couplings_MHz": [{"atom": "F258", "isotope": "F-19", "isotropic": 340.6, "principal_values": [309.0, 309.6, 403.1]}, {"atom": "Si4", "isotope": "Si-29", "isotropic": -85.8, "principal_values": [-181.5, -38.5, -37.5]}, {"atom": "Si43", "isotope": "Si-29", "isotropic": -106.6, "principal_values": [-117.5, -101.6, -100.7]}, {"atom": "Si33", "isotope": "Si-29", "isotropic": -79.4, "principal_values": [-84.2, -80.5, -73.5]}], "localised_orbitals": [{"eV": -0.66, "spin": "down", "filling": 1.0, "share_on_the_near_atoms": 0.84, "largest_shares": {"O142": 0.71}}, {"eV": -0.62, "spin": "up", "filling": 1.0, "share_on_the_near_atoms": 0.78, "largest_shares": {"O142": 0.65}}, {"eV": -0.62, "spin": "down", "filling": 1.0, "share_on_the_near_atoms": 0.8, "largest_shares": {"O142": 0.66}}, {"eV": 1.02, "spin": "up", "filling": 1.0, "share_on_the_near_atoms": 0.38, "largest_shares": {"Si4": 0.27, "Si33": 0.07, "Si17": 0.05, "Si43": 0.05}}], "included_correction_for_periodic_images_eV": 0.13, "near_atoms_angstrom": {"O142": [-0.04, 0.28, -0.3], "Si160": [-1.53, 0.65, -0.33], "O249": [-2.57, -0.69, -0.3], "O208": [-2.11, 1.5, 0.97], "O228": [-0.87, -2.7, -0.23], "O188": [2.73, 0.65, 0.57], "Si124": [-2.1, -1.98, 0.54], "O184": [-1.99, 1.7, -1.54], "F258": [1.59, -0.42, 2.56], "O199": [-1.75, -1.54, 2.07], "Si135": [2.73, -0.64, 1.48], "O242": [2.46, -2.08, 0.85], "O241": [1.76, 2.95, -0.08], "O182": [2.4, 1.5, -2.18], "O205": [-0.27, 2.47, 2.65], "Si121": [1.71, 2.85, -1.69], "O180": [0.21, 3.08, -2.16], "Si3": [-1.37, 3.13, -1.93], "H136": [0.54, -1.22, 4.54], "O195": [4.19, -0.66, 2.21], "Si4": [1.88, -0.66, 4.84], "Si15": [1.75, 1.56, 5.22], "Si17": [3.31, -2.39, 5.02]}}, {"charge": "−2", "net_spin_moment_mu_B": 0, "atoms": [{"atom": "F258", "bonds_angstrom": {"Si135": 1.678}, "iao_charge": -0.6}, {"atom": "O142", "bonds_angstrom": {"Si160": 1.59, "Si121": 1.815}, "bond_angles_degrees": [134.4], "iao_charge": -0.94, "iao_charge_in_the_clean_stack": -0.86}, {"atom": "Si149", "bonds_angstrom": {"O208": 1.63, "O205": 1.644, "O185": 1.658, "Si160": 2.349}, "bond_angles_degrees": [104.6, 104.9, 106.7, 111.5, 113.1, 115.0], "iao_charge": 1.31, "iao_charge_in_the_clean_stack": 1.48}, {"atom": "Si175", "bonds_angstrom": {"O208": 1.63, "Si13": 2.342, "Si11": 2.362, "Si145": 2.386}, "bond_angles_degrees": [101.1, 104.1, 109.6, 112.2, 112.2, 117.1], "iao_charge": 0.56, "iao_charge_in_the_clean_stack": -0.13}, {"atom": "Si160", "bonds_angstrom": {"O142": 1.59, "O184": 1.662, "O249": 1.672, "Si149": 2.349}, "bond_angles_degrees": [97.0, 104.9, 108.8, 110.4, 114.1, 119.0], "iao_charge": 1.42, "iao_charge_in_the_clean_stack": 1.83}, {"atom": "O208", "bonds_angstrom": {"Si149": 1.63, "Si175": 1.63}, "bond_angles_degrees": [136.8], "iao_charge": -0.9, "iao_charge_in_the_clean_stack": -0.93}], "new_bonds_angstrom": {"Si121–O142": 1.82, "Si135–F258": 1.68, "Si149–Si160": 2.35, "Si175–O208": 1.63}, "broken_bonds_angstrom": {"Si149–Si175": 3.03, "Si160–O208": 3.22}, "largest_move_of_a_host_atom_angstrom": {"within 5 Å": 1.72, "beyond": 0.41}, "localised_orbitals": [{"eV": -1.83, "spin": "both", "filling": 1.0, "share_on_the_near_atoms": 0.44, "largest_shares": {"O142": 0.26, "O231": 0.2, "O184": 0.08}}], "included_correction_for_periodic_images_eV": 0.57}], "higher_forms_with_the_passivant": {"charge 0": {"r²SCAN": [{"eV_higher": 0.84, "net_spin_moment_mu_B": 0, "new_bonds_angstrom": {"O142–F258": 1.46, "Si149–Si160": 2.34, "Si175–O208": 1.64}, "broken_bonds_angstrom": {"Si149–Si175": 3.03, "Si160–O208": 3.09}}]}, "charge −1": {"r²SCAN": [{"eV_higher": 1.16, "net_spin_moment_mu_B": 1, "new_bonds_angstrom": {"Si149–Si160": 2.36, "Si160–F258": 1.71, "Si175–O208": 1.63}, "broken_bonds_angstrom": {"Si149–Si175": 3.02, "Si160–O208": 3.19}}]}}, "run_times": ["r²SCAN relaxation in our DFT code, 19 runs (256 to 258 atoms): 65 to 473 s each on 16 vCPUs (AMD EPYC, Intel Xeon).", "search of the defect's forms with the learned potential PET-MAD, 5 runs (256 to 258 atoms): 221 to 511 s each on 16 vCPUs (AMD EPYC, Intel Xeon).", "r²SCAN single point with a search for lower states in our DFT code, 3 runs (256 to 258 atoms): 113 to 183 s each on 16 vCPUs (AMD EPYC).", "r²SCAN rough single points on the proposed forms in our DFT code, 11 runs (256 to 258 atoms): 30 to 123 s each on 16 vCPUs (AMD EPYC, AMD EPYC 9755, Intel Xeon, Intel Xeon 6975P-C).", "HSE06 relaxation in our DFT code, 6 runs (256 to 257 atoms): 14 to 74 s each on one H200.", "HSE06 single point with a search for lower states in our DFT code, 4 runs (256 to 258 atoms): 32 to 55 s each on one H200.", "HISS single point with a search for lower states in our DFT code, 4 runs (256 to 257 atoms): 50 to 108 s each on one H100.", "HISS single point with a search for lower states in our DFT code, 2 runs (256 to 257 atoms): 46 to 52 s each on one H200.", "TASK single point with a search for lower states in our DFT code, 3 runs (256 to 257 atoms): 115 to 350 s each on 16 vCPUs (AMD EPYC).", "r²SCAN relaxation in our DFT code, 9 runs (257 atoms): 11 to 38 s each on one H100.", "relaxations with a learned potential, and not DFT, 7 runs (257 to 258 atoms): 6 to 19 s each on one shared H100.", "r²SCAN single point with a search for lower states in our DFT code, 3 runs (257 atoms): 11 to 13 s each on one H100.", "HSE06 relaxation in our DFT code, 4 runs (257 to 258 atoms): 15 to 29 s each on one H100.", "HSE06 single point with a search for lower states in our DFT code, 3 runs (257 atoms): 35 to 39 s each on one H100.", "TASK single point with a search for lower states in our DFT code, 3 runs (257 atoms): 12 to 14 s each on one H100."]}